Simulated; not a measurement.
{"formula": "YbCoO3", "space_group": "Pnma", "property": "a calculation that gave no result", "of": {"calculation": "a calculation under pressure"}, "method": {"name": "a calculation under pressure, for the crystal as relaxed in r²SCAN+U (U = 2.3 eV on Co)", "program": "The DFT code for the ground state"}, "notes": ["The remaining notes are on the crystal's structure and ground state.", "r²SCAN binds trivalent Yb too weakly, by about 0.6 eV for each Yb atom beyond its usual error, and divalent YbCl₂ by 0.4, in our tests against measurement. It also puts Yb's filled 4f levels too high, which narrows the gap of a compound of divalent Yb or closes it.", "Beside the open 4f shell of trivalent Ce, Eu or Yb, the gap in r²SCAN+U usually opens at the 4f levels, and was 4 to 8 times too narrow in our tests on five oxides.", "r²SCAN+U can choose the wrong magnetic order, or give one to a crystal that really has none."], "caution": "The crystal's structure or ground state is in some doubt; see the notes after the results.", "structure": {"cell": {"a": 5.402, "b": 7.304, "c": 5.117}, "sites": [["Yb", "4c", 0.0706, 0.25, 0.4818], ["Co", "4a", 0, 0, 0], ["O", "4c", 0.4668, 0.25, 0.6052], ["O", "8d", 0.1977, 0.5526, 0.6916]], "relaxed_in": "r²SCAN+U (U = 2.3 eV on Co)", "starting_structure": "a measured one from the Crystallography Open Database"}, "ground_state": {"method": "r²SCAN+U", "program": "dft", "energy_above_hull_meV_per_atom": 26, "magnetic_order": "ferromagnetic", "kind_of_order_is_decided_in_this_method": false}, "notes_on_the_results": {"notes": ["In a strained cell, the electrons did not reach self-consistency.", "The remaining notes are on the crystal's structure and ground state.", "The magnetic order is undecided, since no other order was obtained on this structure.", "A distortion to a lower symmetry shifts atoms by up to 0.02 Å, which is averaged out in the structure that is given."]}, "run_times": {"this_calculation": ["r²SCAN+U relaxation in a fixed cell, with its SCF unconverged, 6 runs (40 atoms, 96 k-points, spin-polarised): 8.5 to 16 min each on 16 vCPUs (AMD EPYC), summing to 62 min.", "r²SCAN+U relaxation in a fixed cell, with its SCF unconverged (40 atoms, 96 k-points, spin-polarised): 15 min on 32 vCPUs (AMD EPYC).", "Together these used 25 vCPU-hours."]}}